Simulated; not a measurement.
{"material": "P2₁/m MoTe₂(001) on P-62m Pd₂Si(10-10)", "family": "joints between two conductors", "design": {"substrate": "Pd2Si", "film": "MoTe2 P2_1/m", "fit": 1}, "method": "One abrupt interface between two stoichiometric slabs in vacuum, at 0 K, with the film strained to the substrate. Indices are on the axes of each space group's standard setting. Each crystal was relaxed beforehand in r²SCAN+rVV10 in VASP. The learned potential PET-MAD ranked its faces and endings, and with D3 chose the arrangement, and but for magnetic metals and some other magnets set the film's thinning and inner displacements and each slab's far face, which DFT holds as they are. r²SCAN+rVV10 in our DFT code (PAW, 480 eV, dipole correction) relaxed up to 6 Å on each side of the interface, and the same atoms of each slab alone, for up to three pairs of endings. The values are those of the pair with the highest work of separation less the cost of its two cuts, which is the potential's less what the bare slabs gain in DFT.", "check_against_measurements": {"summary": "The works were compared with published values for 30 pairs. The 6 pairs of solid elements, whose values rest on estimated surface energies, were 0.27 J/m² off (root mean square), but the 24 of a metal on a carbide, nitride or boride, mostly measured as liquid drops and then raised by 28% (the median by which the solid metals' calculated surface energies exceed their liquids' measured surface tensions), were 1.3 J/m² too high on average, and their differences hardly beat predicting none (1.15 against 1.26 J/m²). The work functions of 41 faces, nearly all of elements, were 0.31 eV off, and 0.11 eV too low on average. Works between other compounds, and the distance, are unchecked. About a fifth of the library was added after this comparison: most of its magnets, ordered alloys and semimetals, every crystal of over 24 atoms, and those with Pr, Nd or a noble gas.", "properties": {"work of separation": {"bar": "missed, with an error in a change of 1.18 J/m², against a bar of 0.45 and 1.44 for predicting no change", "least_change_taken_as_resolved": "1.45 J/m²"}, "contact potential": {"bar": "missed, with an error in a change of 0.41 eV, against a bar of 0.30 and 0.82 for predicting no change", "least_change_taken_as_resolved": "0.45 eV"}}}, "warnings": ["Nothing tests how far the two crystals would react in time, or whether this interface could be grown. Other faces, endings or oxygen contents can give very different values."], "caution": "Some of these results are doubtful; see the notes after them.", "substrate": {"formula": "Pd2Si", "space_group": "P-62m", "lattice_lengths_A": [6.466, 6.466, 3.492], "face": "(10-10)", "cells_in_the_ending": 1, "outer_planes_before_relaxing": "Pd, Si at 0.3 Å, Pd at 0.7 Å, Pd₂Si at 2.2 Å", "on_the_relaxed_bare_face": "each element's outermost atom lies at a depth of 0.0 Å for Pd and 0.3 Å for Si", "bare_work_function_eV": 4.76}, "film": {"formula": "MoTe2", "space_group": "P2_1/m", "lattice_lengths_A": [6.331, 3.497, 14.167], "face": "(001)", "cells_in_the_ending": 1, "outer_planes_before_relaxing": "Te, Te at 0.6 Å, Mo₂ at 2.1 Å", "on_the_relaxed_bare_face": "each element's outermost atom lies at a depth of 0.0 Å for Te and 1.9 Å for Mo", "note": "The lattice lengths are the unstrained crystal's, and the bare levels the strained film's.", "bare_work_function_eV": 4.7}, "fit": "1 cell of MoTe₂(001) on 1 of Pd₂Si(10-10), with [010] along [0001], in 22.6 Å² and 39 atoms; the film is strained by +2.1% and −0.2% in the plane and −1.0% along its normal", "values": {"work_of_separation_J_per_m2": 1.41, "shortest_distance_across_A": 2.64, "contact_potential_eV": -0.06}, "standard_errors": {"contact_potential_eV": 0.02}, "definitions": {"work_of_separation_J_per_m2": "The energy to part the interface into two relaxed slabs, with the film still strained.", "shortest_distance_across_A": "The shortest distance between an atom of the substrate and one of the film.", "contact_potential_eV": "The film's work function less the substrate's, on the bare faces that join.", "standard_errors": "Rough allowances for tied endings, a field in a slab, charge in r²SCAN's bands or a semimetal's gap on the k-mesh. They aren't statistical, and leave out the method's own error."}, "search": ["the learned potential PET-MAD, with D3's dispersion, relaxed 96 placings of 6 pairs of endings, and has a work of separation of 1.53 J/m² for this one", "Pd₂Si ends, before relaxing and in one cell of its face, in Pd, Si at 0.3 Å, Pd at 0.7 Å, Pd₂Si at 2.2 Å", "MoTe₂ ends, before relaxing and in one cell of its face, in Te, Te at 0.6 Å, Mo₂ at 2.1 Å"], "other_endings": ["in the same DFT with MoTe₂ ending in another arrangement of the same planes, which ranks 0.00 J/m² behind: contact potential −0.02 eV and work of separation 1.41 J/m², with a bare work function of 4.74 eV for MoTe₂ and Te–Pd nearest across (its joined cell's furthest atom, of Pd, moved 0.44 Å)", "in the same DFT with Pd₂Si ending in Pd, Si at 0.4 Å, Pd at 0.7 Å, Pd at 1.9 Å and MoTe₂ ending in another arrangement of the same planes, which ranks 0.29 J/m² behind: contact potential +0.06 eV and work of separation 1.26 J/m², with a bare work function of 4.68 eV for Pd₂Si, a bare work function of 4.74 eV for MoTe₂ and Te–Pd nearest across (its joined cell's furthest atom, of Pd, moved 0.45 Å)", "another pair of endings ties with the first, in this ranking or in the potential's alone, so its values could have come first"], "bonding": "shortest distance across 2.64 Å (Te–Pd, the film's atom first); contacts within 1.17 times their covalent radii and 0.7 Å of both atoms' shortest: Te–Pd 8.9 per nm² at 2.64–2.70 Å", "structure": {"cell_A": [[3.492, 0.0, 0.0], [0.0, 6.466, 0.0], [0.0, 0.0, 43.2]], "symbols": "Pd Si Pd Pd Pd Si Pd Si Pd Pd Si Pd Pd Pd Si Pd Si Pd Pd Si Pd Pd Pd Si Pd Si Pd Te Te Mo Mo Te Te Te Te Mo Mo Te Te", "substrate_atoms": 27, "positions_from_the_learned_potential_A": [[3.49, 4.78, 7.47], [1.74, 3.17, 7.73], [1.74, 0.77, 7.94], [3.49, 2.49, 9.43], [1.74, 4.77, 9.59], [3.49, 6.46, 9.41], [1.74, 0.86, 10.94], [1.75, 3.21, 11.37], [3.49, 5.25, 11.73], [0.0, 1.96, 12.86], [1.75, 6.47, 13.19], [1.75, 4.09, 13.58], [0.0, 5.78, 15.06], [1.75, 1.52, 15.06], [0.0, 3.23, 15.06], [1.75, 4.09, 16.54], [1.75, 0.0, 16.93], [0.0, 1.96, 17.26], [3.49, 5.24, 18.39], [1.74, 3.21, 18.75], [1.75, 0.86, 19.19], [0.0, 2.48, 20.69], [1.75, 4.76, 20.55], [3.49, 6.43, 20.68], [1.75, 0.72, 22.2], [1.75, 3.15, 22.33], [3.49, 4.71, 22.77], [1.73, 5.1, 35.73], [3.47, 1.85, 35.16], [3.47, 5.79, 33.8], [1.72, 3.45, 33.61], [1.73, 0.93, 32.29], [3.47, 4.14, 31.67], [3.47, 0.22, 28.85], [1.72, 3.44, 28.28], [1.72, 5.96, 26.91], [3.47, 1.87, 26.71], [3.47, 4.37, 25.41], [1.72, 1.13, 24.81]], "relaxed_positions_A": [[3.49, 4.78, 7.47], [1.74, 3.17, 7.73], [1.74, 0.77, 7.94], [3.49, 2.49, 9.43], [1.74, 4.77, 9.59], [3.49, 6.46, 9.41], [1.74, 0.86, 10.94], [1.75, 3.21, 11.37], [3.49, 5.25, 11.73], [0.0, 1.96, 12.86], [1.75, 6.47, 13.19], [1.75, 4.09, 13.58], [0.0, 5.78, 15.06], [1.75, 1.52, 15.06], [0.0, 3.23, 15.06], [1.75, 4.09, 16.54], [1.75, 0.0, 16.93], [0.0, 1.96, 17.26], [3.49, 5.28, 18.39], [1.75, 3.24, 18.75], [1.74, 0.89, 19.2], [-0.0, 2.54, 20.66], [1.74, 4.82, 20.55], [3.49, 6.48, 20.71], [1.74, 0.83, 22.22], [1.74, 3.22, 22.3], [3.49, 4.77, 22.77], [1.74, 4.95, 35.9], [3.48, 1.69, 35.32], [3.48, 5.64, 33.96], [1.73, 3.3, 33.77], [1.74, 0.78, 32.45], [3.48, 3.98, 31.83], [3.48, 0.13, 28.86], [1.74, 3.36, 28.29], [1.74, 5.86, 26.93], [3.48, 1.79, 26.74], [3.48, 4.29, 25.42], [1.74, 1.04, 24.85]], "largest_force_eV_per_A": 0.018}, "notes_on_the_results": {"warnings": ["MoTe₂ has few states at its Fermi level, which its faces, strain or doping can therefore move, and it's calculated without spin–orbit coupling."]}, "run_times": ["structure search with the learned potential PET-MAD and D3 (39 atoms): 135 s on 16 vCPUs (AMD EPYC).", "r²SCAN+rVV10 relaxation of a slab in our DFT code, 7 runs (12 to 39 atoms): 44 to 205 s each on 16 vCPUs (AMD EPYC, Intel Xeon).", "r²SCAN+rVV10 single point of a slab in our DFT code, 7 runs (12 to 39 atoms): 47 to 332 s each on 16 vCPUs (Intel Xeon)."]}